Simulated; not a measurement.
{"formula": "La5Al2Ge2", "space_group": "Cmce", "property": "relaxed structure and formation energy", "method": {"name": "r²SCAN", "program": "dft", "known_error": "On alloys and other crystals with few anions or none in our tests, it missed measured formation enthalpies by 0.05 eV per atom and volumes by 1.5% on average. Its competing phases and elements may have used any of our builds. Put on one zero, their energies agreed within 0.13 meV per atom in nine of ten, but about one magnetic run in fifty ended in another state."}, "notes": ["A learned potential took the relaxation's first steps, and DFT finished it. No distortion of lower symmetry was looked for, except any that an order of spins or orbitals brings, so the crystal may be unstable against one.", "The hull is built from a list of measured and predicted phases of these elements, in the same method. Most of those were relaxed by a learned potential and then loosely by DFT, which in a few left the potential's cell as it was.", "The states at the Fermi level are averaged over about 0.1 eV.", "A label such as La1 counts that element's sites, in the structure's order.", "The formation energy is relative to double hcp La, fcc Al and diamond Ge.", "Our list of phases has no other structure of this formula, so none was compared."], "values": {"formation_energy_eV_per_atom": -0.648, "energy_above_hull_meV_per_atom": 66, "cohesive_energy_eV_per_atom": 4.49, "band_gap_eV": 0.0, "states_at_fermi_level_per_eV_per_atom": 0.51, "unenhanced_sommerfeld_coefficient_mJ_per_K2_per_mol_of_atoms": 1.2, "density_g_per_cm3": 5.44, "volume_Å3_per_atom": 30.34, "magnetic_order": "none", "dimensions_of_bonding": 3, "is_polar": false, "nearest_neighbours_Å": {"Al–Al": 2.6, "La–Ge": 3.12}, "neighbours": {"La1": "2 Ge at 3.21 Å, 4 Al (2 at 3.30 and 2 at 3.33 Å) and 8 La (4 at 3.85 and 4 at 3.91 Å)", "La2": "3 Ge (1 at 3.12 and 2 at 3.18 Å), 3 Al (2 at 3.38 and 1 at 3.48 Å) and 4 La at 3.55 to 3.98 Å", "Al": "1 Al at 2.60 Å and 8 La at 3.30 to 3.48 Å", "Ge": "7 La (2 at 3.12, 4 at 3.18 and 1 at 3.21 Å)"}, "lowest_mixture_of_other_formulas": [{"formula": "La4Ge3", "space_group": "I-43d", "share_of_atoms": 0.518, "formation_energy_eV_per_atom": -0.974, "structure_is_by_analogy": true}, {"formula": "LaAl", "space_group": "Cmcm", "share_of_atoms": 0.407, "formation_energy_eV_per_atom": -0.466, "structure_is_from": "the Materials Project"}, {"formula": "La3Al", "space_group": "P6_3/mmc", "share_of_atoms": 0.074, "formation_energy_eV_per_atom": -0.259, "structure_is_from": "the Materials Project"}], "energy_above_that_mixture_meV_per_atom": 66}, "structure": {"cell": {"a": 16.199, "b": 8.165, "c": 8.258}, "sites": [["La", "4a", 0, 0, 0], ["La", "16g", 0.1485, 0.1735, 0.331], ["Al", "8f", 0, 0.1118, 0.6124], ["Ge", "8d", 0.1982, 0, 0]], "relaxed_in": "r²SCAN", "before_relaxation": {"source": "a guess, made by putting other elements into a known structure and scaling its cell", "space_group": "Cmce", "cell": {"a": 16.136, "b": 8.145, "c": 8.224}, "sites": [["La", "4a", 0, 0, 0], ["La", "16g", 0.146, 0.1756, 0.3294], ["Al", "8f", 0, 0.1133, 0.6136], ["Ge", "8d", 0.2009, 0, 0]]}}, "notes_on_the_results": {"notes": ["No lower state came from starting with parallel spins."]}, "run_times": {"relaxation_and_ground_state": ["The learned potential PET-MAD, first guess at the structure, which DFT may not use (18 atoms): 11 s on 4 vCPUs (AMD EPYC).", "r²SCAN single point, 2 runs (18 atoms): 26 s (90 k-points, light settings) and 48 s (3×3×3 k-mesh, spin-polarised) on 4 vCPUs (AMD EPYC).", "r²SCAN single point, 3 runs (18 atoms): from 16 s (180 k-points) to 19 s (90 k-points, spin-polarised, light settings) on 16 vCPUs, summing to 54 s.", "r²SCAN relaxation (18 atoms, 90 k-points, 5 steps): 20 s on 16 vCPUs (AMD EPYC).", "r²SCAN single point with band energies (18 atoms, 90 k-points, bands at 83 k-points): 25 s on 16 vCPUs (AMD EPYC).", "Together these used 32 vCPU-minutes."]}}